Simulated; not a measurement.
{"formula": "PtGeS4", "space_group": "P2/m", "property": "electric field gradients and quadrupole couplings", "method": {"name": "r²SCAN+rVV10", "program": "dft", "known_error": "In our tests on 74 crystals, 83 quadrupole couplings of various elements lay typically 10% from the measured ones, and within 25% four times in five, though small ones can be far off."}, "notes": ["The gradients are for atoms at rest. Vzz is the tensor's principal value of largest size. A coupling is the size of eQVzz/h, for the isotope's tabulated quadrupole moment Q (Stone, IAEA, INDC(NDS)-0833, 2021). A site's number counts its element's sites in the structure's order.", "Spin–orbit coupling is left out, which can move the gradients at and beside Pt. In our tests it moved some heavy elements' by next to nothing, and Bi's in Bi₂Se₃ by over half.", "The remaining notes are on the crystal's structure and ground state.", "The gap in r²SCAN+rVV10 is typically 20 to 30% too narrow, by our tests."], "caution": "Some of these results are doubtful; see the notes after them.", "structure": {"cell": {"a": 5.992, "b": 3.482, "c": 5.601, "beta": 91.1}, "sites": [["Pt", "1a", 0, 0, 0], ["Ge", "1e", 0.5, 0.5, 0], ["S", "2m", 0.3325, 0, 0.2396], ["S", "2n", 0.1613, 0.5, 0.7718]], "relaxed_in": "r²SCAN+rVV10", "starting_structure": "a calculated one from the Open Quantum Materials Database"}, "values": {"sites": {"Pt": {"Vzz_1e21_V_per_m2": null}, "Ge": {"Vzz_1e21_V_per_m2": -3.52, "asymmetry": 0.59, "isotope": "73Ge", "quadrupole_coupling_size_MHz": 16.7, "highest_NQR_line_MHz": 2.7}, "S1": {"Vzz_1e21_V_per_m2": -7.54, "asymmetry": 0.84, "Vzz_axis": "at 73° to its shortest bond (to Pt)", "isotope": "33S", "quadrupole_coupling_size_MHz": 12.7, "highest_NQR_line_MHz": 7.04}, "S2": {"Vzz_1e21_V_per_m2": -7.84, "asymmetry": 0.05, "Vzz_axis": "at 42° to its shortest bond (to Ge)", "isotope": "33S", "quadrupole_coupling_size_MHz": 13.2, "highest_NQR_line_MHz": 6.58}}}, "ground_state": {"method": "r²SCAN+rVV10", "program": "dft", "energy_above_hull_meV_per_atom": 13, "magnetic_order": "none"}, "notes_on_the_results": {"notes": ["In 10²¹ V/m², Vzz comes out as +4.47 (asymmetry 0.06) at Pt. That isn't given as a value, since it's what is left of large parts that cancel, on which our codes have disagreed.", "By Löwdin's projections, S1's p orbital along the axis of Vzz holds 1.61 electrons, and the two across it 1.42 each on average; S2's p orbital along the axis of Vzz holds 1.58 electrons, and the two across it 1.40 each on average. These counts move charge from anions to cations, so they compare only between sites with like neighbours, and to about 0.03 electron. In our tests an imbalance of under 0.2 electron followed the gradient poorly.", "Where the asymmetry is near 1, Vzz's sign and axis say little.", "The remaining notes are on the crystal's structure and ground state.", "The crystal's relaxation moved far from the starting structure."]}, "run_times": {"this_property": ["r²SCAN+rVV10 single point with electric field gradients (6 atoms, 320 k-points): 12 s on 4 vCPUs (AMD EPYC).", "r²SCAN+rVV10 single point (6 atoms, 320 k-points): 15 s on 4 vCPUs (AMD EPYC).", "Together these used 1.8 vCPU-minutes."]}}